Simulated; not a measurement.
{"formula": "CaSe2", "space_group": "I4/mcm", "property": "elastic stiffness", "method": {"name": "r²SCAN, from the stresses under strains of about 1% with the atoms relaxed, at 0 K", "program": "dft", "known_error": "In our tests of r²SCAN on semiconductors and insulators without moments, the bulk modulus was typically 6% from the measured one (167 crystals), and the shear modulus 4%, mostly too high (57)."}, "notes": ["The constants are the independent ones, in Voigt's notation, with x along a and y in the plane of a and b.", "The first three moduli are a polycrystal's, as Hill's means of Reuss's and Voigt's bounds, and they give the sound speeds and the Debye temperature. The hydrostatic bulk modulus is a single crystal's, in the limit of zero pressure. The minimum conductivity is Cahill's estimate of what vibrations alone would carry in the same solid fully disordered, at high temperature, and isn't the crystal's.", "An elastically stable crystal can still have unstable vibrations."], "values": {"bulk_modulus_GPa": 50.6, "shear_modulus_GPa": 30.6, "young_modulus_GPa": 76.5, "poisson_ratio": 0.25, "elastically_stable": true, "elastic_constants_GPa": {"C11": 87.0, "C12": 61.3, "C13": 19.5, "C33": 88.0, "C44": 27.0, "C66": 68.1}, "density_g_per_cm3": 4.46, "hydrostatic_bulk_modulus_GPa": 49.9, "bulk_modulus_bounds_GPa": [49.9, 51.4], "shear_modulus_bounds_GPa": [26.1, 35.2], "universal_anisotropy_index": 1.8, "bulk_over_shear_modulus": 1.65, "young_moduli_along_x_y_z_GPa": [43.4, 43.4, 82.9], "linear_compressibilities_along_x_y_z_per_TPa": [5.57, 5.57, 8.89], "longitudinal_sound_speed_km_per_s": 4.53, "transverse_sound_speed_km_per_s": 2.62, "mean_sound_speed_km_per_s": 2.91, "debye_temperature_K": 298, "minimum_lattice_thermal_conductivity_W_per_m_K": 0.64}, "structure": {"cell": {"a": 6.264, "c": 7.517}, "sites": [["Ca", "4a", 0, 0, 0.25], ["Se", "8h", 0.1355, 0.6355, 0]], "relaxed_in": "r²SCAN", "starting_structure": "a calculated one from the Alexandria database"}, "ground_state": {"method": "r²SCAN", "program": "dft", "energy_above_hull_meV_per_atom": 59, "magnetic_order": "none"}, "notes_on_the_results": {"notes": ["The remaining notes are on the crystal's structure and ground state.", "At its size, the gap in r²SCAN is typically 20 to 40% too narrow, by our tests, and can be under half the real one."]}, "run_times": {"this_property": ["r²SCAN relaxation in a fixed cell for the elastic constants, 4 runs (6 atoms, 7×7×7 k-mesh): from 8 s to 11 s (both of those: 3 steps) on 16 vCPUs (AMD EPYC), summing to 40 s."]}}